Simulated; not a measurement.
{"formula": "CaCoRuO6", "space_group": "P312", "property": "effective masses", "method": {"name": "r²SCAN+U without spin–orbit coupling or phonons, as the bare bands' conductivity masses, averaged over each edge's carriers at 300 K", "program": "The DFT code and BoltzTraP2 26.3.1"}, "notes": ["A carrier's mass is the harmonic mean over directions.", "The distance to the next band is the least at one k-point, among the states within 0.1 eV of the edge.", "The masses are averaged over magnetic domains.", "The moments are held in their order, which a real crystal may have lost at 300 K. Another order, even of nearly the same energy, can halve or double a heavy mass.", "These masses can depend strongly on the U, and with the same U two codes differed by a quarter in one of our tests. Real carriers in such a crystal may hop as small polarons, which are left out.", "The remaining notes are on the crystal's structure and ground state.", "r²SCAN+U can choose the wrong magnetic order, or give one to a crystal that really has none."], "caution": "Some of these results are doubtful; see the notes after them.", "structure": {"cell": {"a": 4.986, "c": 4.964}, "sites": [["Ca", "1a", 0, 0, 0], ["Co", "1d", "1/3", "2/3", 0.5], ["Ru", "1f", "2/3", "1/3", 0.5], ["O", "6l", 0.003, 0.3816, 0.7089]], "relaxed_in": "r²SCAN+U (U = 2.3 eV on Co)", "starting_structure": "a calculated one from the Alexandria database"}, "values": {"electron_mass_mₑ": 4.1, "electron_masses_by_direction_mₑ": {"in the ab plane": 3.1, "along c": 12}, "electron_density_of_states_mass_mₑ": 5.1, "effective_density_of_conduction_states_at_300_K_per_cm3": 2.9e+20, "distance_to_the_next_conduction_band_of_its_spin_eV": 0.06, "hole_mass_mₑ": 4.5, "hole_masses_by_direction_mₑ": {"in the ab plane": 8.7, "along c": 2.3}, "hole_density_of_states_mass_mₑ": 5.1, "effective_density_of_valence_states_at_300_K_per_cm3": 2.9e+20, "distance_to_the_next_valence_band_of_its_spin_eV": 0.2}, "ground_state": {"method": "r²SCAN+U", "program": "dft", "energy_above_hull_meV_per_atom": 72, "magnetic_order": "antiferromagnetic"}, "notes_on_the_results": {"notes": ["The gap of these bands, 0.25 eV, is well under HSE06's, 1.12, but HSE06 can overstate the gaps of such compounds, so either may be the nearer.", "The real crystal may be a metal, without these band edges.", "The magnetic cell is twice as large as the crystal's primitive cell. That folds the bands, so the next band can be the same one, brought from another wavevector.", "The remaining notes are on the crystal's structure and ground state.", "The crystal has moments on Ru, which has no U, and in our tests on such compounds so narrow a gap in r²SCAN+U was typically a seventh of HSE06's.", "The ground state leaves out spin–orbit coupling, which is strong on Ru, and can change or remove the moments, and with them the order and any gap."], "on_the_method": {"known_error": "We have no test on magnets or on bands as narrow as its electrons' and holes', whose masses depend strongly on the functional and the U, and whose real carriers often hop as small polarons."}}, "run_times": {"this_property": ["r²SCAN+U single point with band energies, 5 runs (18 atoms, 196 k-points, spin-polarised): from 22 s (bands at 1 k-point) to 1.7 min (bands at 320 k-points) on 16 vCPUs (AMD EPYC), summing to 6.0 min.", "BoltzTraP2, band interpolation and Boltzmann transport (18 atoms, 10 bands, 345 irreducible k-points): 7 s on 4 vCPUs (AMD EPYC).", "Together these used 96 vCPU-minutes."]}}